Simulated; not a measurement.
{"formula": "Hf2Bi", "space_group": "C2/m", "property": "optical response and colour of a metal", "method": {"name": "r²SCAN", "program": "dft", "known_error": "In our tests on 21 metals, its reflectance near 633 nm missed the measured one by 4 percentage points in the median, but by 19 to 28 in copper, TiN and AuAl₂, and in an earlier test by 38 in VN."}, "notes": ["The spectrum is that of independent particles, without local fields or spin–orbit coupling. The free electrons' damping isn't calculated, but taken as 0.1 eV. The transitions between bands are smeared by 0.1 eV, and their lifetimes, which would smooth peaks and dips, are left out.", "A reflectance is a flat surface's at normal incidence, and the colour is that of its mirror reflection in daylight. They and ε are means over polarisations. The film is free-standing and has that mean ε, and the sunlight is AM1.5G. The sphere is far smaller than the wavelength, and a value for a range is a mean over photon energy.", "The lowest plasmon is taken as the first energy at which ε₁ rises through zero with an ε₂ under 2, or under 5 if that zero is sharp. The strongest peak of energy loss can lie far higher. Over 8 eV ε₁ often grazes zero, so the plasmon can be many eV wide, and another zero could have counted. Its energy hasn't been tested against measurement."], "caution": "The crystal's structure or ground state is in some doubt; see the notes after the results.", "structure": {"cell": {"a": 10.91, "b": 3.846, "c": 7.365, "beta": 114.24}, "sites": [["Hf", "4i", 0.0191, 0, 0.2752], ["Hf", "4i", 0.3495, 0, 0.9485], ["Bi", "4i", 0.3294, 0, 0.3648]], "relaxed_in": "r²SCAN", "starting_structure": "a calculated one from the Materials Project"}, "values": {"unscreened_plasma_energy_of_free_electrons_eV": 2.76, "least_unscreened_plasma_energy_over_polarisations_eV": 2.28, "polarisation_of_plasmon_and_onset": "in the direction in which the crystal conducts best", "lowest_plasmon_eV": 17.15, "interband_onset_eV": null, "reflectance_percent": {"450 nm": 50, "550 nm": 54, "633 nm": 55, "650 nm": 55}, "permittivity_at_633_nm": {"ε1": 10, "ε2": 28}, "interband_ε2": {"0.5 eV": 29, "0.75 eV": 21, "1 eV": 19, "1.25 eV": 21, "1.5 eV": 25, "2 eV": 28, "3 eV": 20, "5 eV": 11}, "colour_CIELAB": {"L*": 78, "a*": 1, "b*": 3, "C*": 3}, "sunlight_absorbed_by_an_opaque_piece_percent": 47, "daylight_through_a_10_nm_film_percent": 18, "width_of_hyperbolic_range_eV": 0.0, "absorption_of_a_small_sphere_in_water_um2_per_um3": {"400 to 700 nm": 10, "700 to 1350 nm": 3.5}, "mean_interband_ε2_from_800_to_2500_nm": 22}, "ground_state": {"method": "r²SCAN", "program": "dft", "energy_above_hull_meV_per_atom": 0, "magnetic_order": "none"}, "notes_on_the_results": {"notes": ["The free electrons' plasma energy is 2.76 eV (3.1 at 49° from c, 2.8 along b and 2.3 at 25° from a). The plasmon is given for light polarised in the direction in which the crystal conducts best. That polarisation's ε₁ first rises through zero at 0.65 eV, but with an ε₂ of 28 that is too damped to count as a plasmon. The lowest zero that is sharp, or has little loss, is the plasmon at 17.15 eV.", "Up to 8 eV, the mean ε₂ of the transitions between bands has a local peak of 28 at 1.9 eV. For light polarised in the direction in which the crystal conducts best, the ε₂ of the transitions between bands is already over 1 at 0.3 eV, the lowest energy that is looked at, so no onset is given. A clear window, in which it stays under 1 just above the plasmon, is looked for only where the plasmon lies under 5 eV.", "At 633 nm, depending on the polarisation, the reflectance runs from 52 to 58%, a contrast of 6 points.", "The absorption of a small sphere of it in water has no strong, clear peak between 0.5 and 5 eV, but rises to 47 μm² per μm³ by 5 eV. The sphere's plasmon needs ε₁ near −3.5 and a small ε₂.", "From 3.31 eV to 4.40 eV, ε₁ is negative for one polarisation and positive for another, and that is the widest of several such stretches. But to count as hyperbolic it has to be larger in size than ε₂ in both, and no such range is 0.05 eV wide. Within that stretch it comes nearest at 3.88 eV, where ε is −3.2 + 14i at 6° from a and 2.5 + 14i along b.", "The remaining notes are on the crystal's structure and ground state.", "Learned potentials relaxed some other structures of this formula and put them higher, and DFT didn't calculate them, so one may still be lower."]}, "run_times": {"this_property": ["r²SCAN single point with independent-particle optics (6 atoms, 450 k-points, 128 bands, k·p interpolation between the k-points): 2.5 min on 4 vCPUs (AMD EPYC)."]}}